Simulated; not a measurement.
{"formula": "PbCuScSe3", "space_group": "Cmcm", "property": "relaxed structure and formation energy", "method": {"name": "r²SCAN", "program": "dft", "known_error": "On compounds other than oxides and halides in our tests, it missed measured formation enthalpies by 0.06 eV per atom and volumes by 1.6% on average. Its competing phases and elements may have used any of our builds. Put on one zero, their energies agreed within 0.13 meV per atom in nine of ten, but about one magnetic run in fifty ended in another state."}, "notes": ["A learned potential took the relaxation's first steps, and DFT finished it. No distortion of lower symmetry was looked for, except any that an order of spins or orbitals brings, so the crystal may be unstable against one.", "The values with spin–orbit coupling rest on a further run, with no atom moved. All the others leave it out. In our tests on four compounds of Pb, formation energies lay 0.12 eV per atom below measured enthalpies on average without the coupling, and 0.03 below with it.", "The hull is built from a list of measured and predicted phases of these elements, in the same method. Most of those were relaxed by a learned potential and then loosely by DFT, which in a few left the potential's cell as it was.", "In our tests the cohesive energies of 22 transition metals missed by 0.4 eV per atom on average, and a compound carries its elements' errors in proportion.", "Without spin–orbit coupling, which lowers free atoms of Tl, Pb, Bi and Po, the cohesive energy is too high.", "A label such as Se1 counts that element's sites, in the structure's order.", "r²SCAN puts Cu's and Ag's filled d levels too high, so such a compound's gap is typically 0.6 to 1.1 eV too narrow, and can close.", "With spin–orbit coupling a gap in r²SCAN is usually too narrow, so it needn't be nearer the real one than the gap without."], "structure": {"cell": {"a": 3.948, "b": 13.455, "c": 10.164}, "sites": [["Pb", "4c", 0, 0.2434, 0.25], ["Cu", "4c", 0, 0.532, 0.25], ["Sc", "4a", 0, 0, 0], ["Se", "4c", 0, 0.9238, 0.25], ["Se", "8f", 0, 0.3647, 0.556]], "relaxed_in": "r²SCAN", "before_relaxation": {"source": "a calculated one, made by putting other elements into a structure from the Materials Project or the Crystallography Open Database and relaxing it with the learned potential PET-OMat", "space_group": "Cmcm", "cell": {"a": 3.94, "b": 13.549, "c": 10.212}, "sites": [["Pb", "4c", 0, 0.2401, 0.25], ["Cu", "4c", 0, 0.5323, 0.25], ["Sc", "4a", 0, 0, 0], ["Se", "4c", 0, 0.923, 0.25], ["Se", "8f", 0, 0.3643, 0.5542]]}}, "values": {"formation_energy_eV_per_atom": -1.085, "energy_above_hull_meV_per_atom": 2, "cohesive_energy_eV_per_atom": 4.14, "band_gap_eV": 0.99, "gap_is_direct": false, "least_direct_gap_eV": 1.25, "density_g_per_cm3": 6.8, "volume_Å3_per_atom": 22.5, "magnetic_order": "none", "formation_energy_with_spin_orbit_eV_per_atom": -1.044, "band_gap_with_spin_orbit_eV": 0.72, "least_direct_gap_with_spin_orbit_eV": 1.17, "dimensions_of_bonding": 3, "is_polar": false, "nearest_neighbours_Å": {"Cu–Se": 2.41, "Sc–Se": 2.74, "Pb–Se": 3.13}, "neighbours": {"Pb": "8 Se (2 at 3.13, 4 at 3.15 and 2 at 3.51 Å) and 2 Cu at 3.46 Å", "Cu": "4 Se (2 at 2.41 and 2 at 2.45 Å), 4 Sc at 3.25 Å and 2 Pb at 3.46 Å [CuSe₄ tetrahedron]", "Sc": "6 Se (2 at 2.74 and 4 at 2.75 Å) and 4 Cu at 3.25 Å [ScSe₆ octahedron, angles 87 to 93°]", "Se1": "2 Cu at 2.45 Å (107° apart), 2 Sc at 2.74 Å and 2 Pb at 3.13 Å", "Se2": "1 Cu at 2.41 Å, 2 Sc at 2.75 Å and 3 Pb (2 at 3.15 and 1 at 3.51 Å)"}, "shortest_distances_of_other_pairs_Å": {"Pb–Pb": 3.95, "Cu–Cu": 3.95, "Sc–Sc": 3.95}, "lowest_mixture_of_other_formulas": [{"formula": "CuScSe2", "space_group": "C2/m", "share_of_atoms": 0.667, "formation_energy_eV_per_atom": -1.293, "structure_is_from": "the Materials Project"}, {"formula": "PbSe", "space_group": "Fm-3m", "share_of_atoms": 0.333, "formation_energy_eV_per_atom": -0.676, "structure_is_from": "the Materials Project"}], "energy_above_that_mixture_meV_per_atom": 2}, "notes_on_the_results": {"notes": ["Through its 8 Se, Pb shares faces with 2 Pb, edges with 4 Pb, 3 Cu and 6 Sc, and corners with 4 Cu and 4 Sc. Through its 4 Se, Cu shares edges with 3 Pb and 4 Sc, and corners with 4 Pb and 2 Cu (Cu–Se–Cu 107°). Through its 6 Se, Sc shares edges with 6 Pb, 4 Cu and 2 Sc, and corners with 4 Pb and 2 Sc (Sc–Se–Sc 136°).", "The formation energy is relative to fcc Pb, fcc Cu, hcp Sc (ferromagnetic in r²SCAN, unlike the real metal; the moments lower that metal by about 40 meV per Sc atom) and trigonal Se.", "Another structure of this formula, one from OQMD in space group Pnma, is level with the crystal, and has nearly the same volume.", "No moments survive from a start with parallel spins.", "The band gap is indirect, from the zone-boundary point k = (0, 1, 0) to a point near k = (0.38, 1, 0). The least direct gap lies at the zone-boundary point k = (0, 1, 0). Here k is in the reciprocal axes of the conventional cell."]}, "run_times": {"relaxation_and_ground_state": ["The learned potential PET-MAD, first guess at the structure, which DFT may not use (12 atoms): 17 s on 4 vCPUs (AMD EPYC).", "r²SCAN single point, 2 runs (12 atoms): 11 s (24 k-points) and 22 s (48 k-points, spin-polarised) on 4 vCPUs (Intel Xeon).", "r²SCAN relaxation, 2 runs (12 atoms): 8 s (180 k-points, 2 steps) and 14 s (80 k-points, 7 steps) on 16 vCPUs (AMD EPYC).", "r²SCAN single point with band energies (12 atoms, 48 k-points, bands at 67 k-points): 35 s on 16 vCPUs (Intel Xeon).", "r²SCAN single point with band energies (12 atoms, 48 k-points, bands at 25 k-points): 21 s on 4 vCPUs (Intel Xeon).", "r²SCAN+SOC single point with band energies, 2 runs (12 atoms, 24 k-points): 9 s (bands at 11 k-points) and 18 s (with a search for the band edges over many further k-points) on 16 vCPUs (AMD EPYC).", "Together these used 27 vCPU-minutes."]}}